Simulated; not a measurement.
{"formula": "TlZrTaO6", "space_group": "P4_2nm", "property": "band gap", "method": {"name": "HSE06, without phonons or spin–orbit coupling, but for the values that name the coupling", "program": "dft", "known_error": "In our tests on 25 oxides of early transition metals to which it gave 2 to 4 eV, HSE06 missed the measured gap, mostly an edge of absorption, by 0.4 eV on average, and was usually too wide."}, "notes": ["The change that spin–orbit coupling makes to the gap is from HSE06 made self-consistent with it."], "structure": {"cell": {"a": 4.898, "c": 9.749}, "sites": [["Tl", "2a", 0, 0, 0], ["Zr", "2a", 0, 0, 0.3309], ["Ta", "2a", 0, 0, 0.666], ["O", "4c", 0.1815, 0.1815, 0.5064], ["O", "4c", 0.1994, 0.1994, 0.8129], ["O", "4c", 0.2133, 0.2133, 0.1775]], "relaxed_in": "r²SCAN", "starting_structure": "a calculated one from the Alexandria database"}, "values": {"band_gap_eV": 3.32, "gap_type": "direct", "valence_top_at": "Γ", "conduction_bottom_at": "Γ", "least_direct_gap_eV": 3.32, "band_gap_with_spin_orbit_eV": 3.34, "least_direct_gap_with_spin_orbit_eV": 3.34}, "ground_state": {"method": "r²SCAN", "program": "dft", "energy_above_hull_meV_per_atom": 57, "band_gap_eV": 2.26, "band_gap_with_spin_orbit_eV": 2.28, "magnetic_order": "none"}, "run_times": {"this_property": ["HSE06 single point with band energies (18 atoms, 75 k-points, bands at 5 k-points): 80 s on 16 vCPUs (Intel Xeon).", "HSE06 single point (18 atoms, 18 k-points): 18 s on 16 vCPUs (Intel Xeon).", "HSE06+SOC single point (18 atoms, 18 k-points): 96 s on 16 vCPUs (Intel Xeon).", "Together these used 52 vCPU-minutes."]}}